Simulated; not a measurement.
{"formula": "Sr4MgV3O12", "space_group": "I4/mmm", "property": "refractive index and optical absorption", "method": {"name": "r²SCAN+U by independent particles, moved to HSE06's gap, without excitons, local fields, phonons or spin–orbit coupling", "program": "dft", "known_error": "We have no test on magnets, and in our tests on 54 other crystals with direct gaps over 1.2 eV, it missed the refractive index measured below the gap by 3% on average."}, "notes": ["HSE06 can hold up moments and open a false gap in a compound that is really a metal, as many with one d electron or a mixed valence are.", "The onsets share the error of HSE06's gap. In our tests on seven magnetic oxides of Ti or V, HSE06's gap was 0.9 to 2.2 eV wider than the measured one.", "The remaining notes are on the crystal's structure and ground state.", "r²SCAN+U can choose the wrong magnetic order, or give one to a crystal that really has none.", "A U can give moments to a compound with one d electron that really has none, as it does the metal SrVO₃, and VO₂, whose ions really pair.", "With a U, an order of the d orbitals can distort a crystal far more than it really does."], "caution": "Some of these results are doubtful; see the notes after them.", "structure": {"cell": {"a": 7.755, "c": 7.68}, "sites": [["Sr", "8f", 0.25, 0.25, 0.25], ["Mg", "2a", 0, 0, 0], ["V", "2b", 0, 0, 0.5], ["V", "4c", 0, 0.5, 0], ["O", "4d", 0, 0.5, 0.25], ["O", "4e", 0, 0, 0.2652], ["O", "8i", 0.2643, 0, 0], ["O", "8j", 0.2424, 0.5, 0]], "relaxed_in": "r²SCAN+U (U = 1 eV on V)", "starting_structure": "a calculated one from the Alexandria database"}, "values": {"refractive_index_at_long_wavelengths": 2.4, "electronic_permittivity": 5.74, "refractive_index_at_589_nm": 2.66, "refractive_index_at_589_nm_by_polarisation": {"across c": 2.71, "along c": 2.54}, "birefringence_at_long_wavelengths": 0.038, "birefringence_at_589_nm": 0.176, "abbe_number": null, "onset_of_direct_absorption_at_1_per_μm_eV": 2.41, "onset_above_band_gap_eV": 0.54, "onset_of_direct_absorption_at_10_per_μm_eV": 2.48, "direct_absorption_at_589_nm_per_μm": 0.18, "efficiency_of_an_ideal_solar_cell_0.5_μm_thick_by_direct_absorption_percent": 11.6}, "ground_state": {"method": "r²SCAN+U", "program": "dft", "energy_above_hull_meV_per_atom": 80, "magnetic_order": "antiferromagnetic", "kind_of_order_is_decided_in_this_method": false}, "notes_on_the_results": {"notes": ["Every transition is moved up by 1.25 eV, which makes the least direct gap 1.95 eV, as in HSE06. The band gap in HSE06 is 1.87 eV, and without phonons nothing is absorbed between the two. The calculated cell, of 40 atoms, is nearly 8 copies of a smaller one, whose bands it folds together, so the least direct gap here may be an indirect gap of that smaller cell.", "The transition across r²SCAN+U's least direct gap is forbidden or nearly so: its Kane energy 2|p|²/m is under 0.01 eV. The first transition at that point whose mean Kane energy is 1 eV or more lies 1.57 eV higher.", "Direct absorption that is under 1 per μm, but can still matter in a thick piece, begins at the least direct gap of 1.95 eV.", "Some polarisation reaches 1 per μm at 2.40 eV, and at 3.24 eV all of them do, a spread of 0.84 eV. By axis, it is first reached at 2.41 eV across c and 3.19 eV along c. In between, the strongest absorption falls back to 0.76 per μm, at 3.18 eV.", "Up to 9 eV, the mean ε₂, smoothed by 0.1 eV, has peaks of 3.2 at 2.6 eV, 11 at 4.2 eV and 3.6 at 8.0 eV.", "Light of 589 nm lies above the direct gap, so the index there is the real part of a complex one, which we haven't tested and which can change fast with the wavelength. The mean index rises by 0.4130 from 656 to 486 nm, for an Abbe number of 4.0, which doesn't count, since the crystal absorbs at or near those wavelengths.", "Sunlight (AM1.5G) offers 17.6 mA/cm² above the band gap of 1.87 eV, of which a film 500 nm thick on a mirror, with no reflection at its front, absorbs 8.1 by direct transitions. With only the radiative loss of a perfect absorber with that gap, a film's efficiency would be 11.6%. That is as uncertain as the absorption near the edge.", "The shift exceeds the gap that it corrects, so the strength of the absorption near the edge is uncertain. Where that absorption is strong, the index is uncertain too, even at long wavelengths. In a magnet one shift for all transitions is crude, and those within an ion's own shell, which colour many such crystals, are missing.", "The order of its spins splits polarisations that the given structure makes alike, so the spread of the onsets is unsure, and the birefringence may owe something to that order.", "The remaining notes are on the crystal's structure and ground state.", "The crystal's relaxation began in space group Im-3m with 20 atoms in the primitive cell, and didn't keep that symmetry.", "The magnetic order is undecided, since the lowest states are too close to rank with confidence.", "The gap depends on the order: in r²SCAN+U and on the same k-points, another state, with a net moment of 1.0 μB per formula unit, has a gap that is 0.09 eV narrower."]}, "run_times": {"this_property": ["HSE06 single point with band energies (40 atoms, 18 k-points, bands at 8 k-points, spin-polarised): 3.2 min on 16 vCPUs (Intel Xeon).", "r²SCAN+U single point with independent-particle optics (40 atoms, 108 k-points, 337 bands, k·p interpolation between the k-points, spin-polarised): 7.9 min on 16 vCPUs (Intel Xeon).", "r²SCAN+U single point with independent-particle optics (40 atoms, 108 k-points, 1 k-point for the optics, 120 empty bands, spin-polarised): 47 s on 16 vCPUs (AMD EPYC).", "Together these used 3.2 vCPU-hours."]}}